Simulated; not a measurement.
{"formula": "ZnRe2O8", "space_group": "P-3m1", "property": "infrared spectrum", "method": {"name": "r²SCAN+rVV10, from the harmonic vibrations at Γ and the Born charges, with the response to a field in r²SCAN", "program": "dft", "known_error": "In our tests of r²SCAN on 200 measured infrared and Raman lines of 41 crystals, half of the frequencies were within 1.6% and nine in ten within 7%, soft ones worst, but no intensity was compared with a measurement."}, "notes": ["By symmetry, the optical modes are 4A1g + 5Eg, seen in Raman spectra alone; 4A2u + 5Eu, seen in infrared spectra alone; and A1u + A2g, seen in neither.", "Only a few kinds of bond are examined in naming a mode's motion, so it may also stretch others.", "The lines are at their harmonic, transverse frequencies, and a negative one is imaginary. Stability away from Γ wasn't calculated. Intensities are areas, averaged over directions and for a mole of the formula as it's written. A relative one has the largest as 100, and is null where symmetry forbids the line. Brackets give the direction of the field that is absorbed. Only the main shares of the kinetic energy are given.", "The values leave out spin–orbit coupling.", "The remaining notes are on the crystal's structure and ground state.", "The gap in r²SCAN+rVV10 is typically 20 to 30% too narrow, by our tests."], "values": {"infrared_active_lines": 9, "strongest_line_cm-1": null, "as_calculated_for_the_unstable_structure": {"strongest_line_cm-1": 950, "its_intensity_km_per_mol": 2871, "total_intensity_km_per_mol": 4648, "highest_polar_longitudinal_frequency_cm-1": 1043, "lines": [{"frequency_cm-1": -35, "symmetry": "Eg", "relative_intensity": null, "raman_active": true, "kinetic_energy": "O 77%, Re 23%", "motion": "turns ReO₄ groups"}, {"frequency_cm-1": 54, "symmetry": "A2g", "relative_intensity": null, "raman_active": false, "kinetic_energy": "O 100%", "motion": "turns ReO₄ groups"}, {"frequency_cm-1": 93, "symmetry": "Eg", "relative_intensity": null, "raman_active": true, "kinetic_energy": "Re 54%, O 46%", "motion": "shifts ReO₄ groups"}, {"frequency_cm-1": 117, "symmetry": "A1g", "relative_intensity": null, "raman_active": true, "kinetic_energy": "Re 82%, O 18%", "motion": "shifts ReO₄ groups"}, {"frequency_cm-1": 119, "symmetry": "Eu (⊥ c)", "relative_intensity": 0, "raman_active": false, "kinetic_energy": "O 88%", "motion": "turns ReO₄ groups"}, {"frequency_cm-1": 132, "symmetry": "A1u", "relative_intensity": null, "raman_active": false, "kinetic_energy": "O 100%", "motion": "turns ReO₄ groups"}, {"frequency_cm-1": 189, "symmetry": "Eu (⊥ c)", "relative_intensity": 15, "raman_active": false, "kinetic_energy": "Zn 76%, O 20%"}, {"frequency_cm-1": 192, "symmetry": "A2u (∥ c)", "relative_intensity": 3, "raman_active": false, "kinetic_energy": "Zn 86%"}, {"frequency_cm-1": 315, "symmetry": "Eu (⊥ c)", "relative_intensity": 4, "raman_active": false, "kinetic_energy": "O 85%", "motion": "bends ReO₄ groups"}, {"frequency_cm-1": 323, "symmetry": "A2u (∥ c)", "relative_intensity": 5, "raman_active": false, "kinetic_energy": "O 86%", "motion": "bends ReO₄ groups"}, {"frequency_cm-1": 340, "symmetry": "Eu (⊥ c)", "relative_intensity": 0, "raman_active": false, "kinetic_energy": "O 94%", "motion": "bends ReO₄ groups"}, {"frequency_cm-1": 341, "symmetry": "Eg", "relative_intensity": null, "raman_active": true, "kinetic_energy": "O 96%", "motion": "bends ReO₄ groups"}, {"frequency_cm-1": 342, "symmetry": "Eg", "relative_intensity": null, "raman_active": true, "kinetic_energy": "O 93%", "motion": "bends ReO₄ groups"}, {"frequency_cm-1": 345, "symmetry": "A1g", "relative_intensity": null, "raman_active": true, "kinetic_energy": "O 93%", "motion": "bends ReO₄ groups"}, {"frequency_cm-1": 908, "symmetry": "Eg", "relative_intensity": null, "raman_active": true, "kinetic_energy": "O 88%", "motion": "stretches Re–O antisymmetrically"}, {"frequency_cm-1": 950, "symmetry": "Eu (⊥ c)", "relative_intensity": 100, "raman_active": false, "kinetic_energy": "O 90%", "motion": "stretches Re–O antisymmetrically"}, {"frequency_cm-1": 967, "symmetry": "A2u (∥ c)", "relative_intensity": 32, "raman_active": false, "kinetic_energy": "O 89%", "motion": "stretches Re–O antisymmetrically"}, {"frequency_cm-1": 969, "symmetry": "A1g", "relative_intensity": null, "raman_active": true, "kinetic_energy": "O 89%", "motion": "stretches Re–O antisymmetrically"}, {"frequency_cm-1": 1039, "symmetry": "A2u (∥ c)", "relative_intensity": 1, "raman_active": false, "kinetic_energy": "O 100%", "motion": "stretches Re–O symmetrically"}, {"frequency_cm-1": 1051, "symmetry": "A1g", "relative_intensity": null, "raman_active": true, "kinetic_energy": "O 100%", "motion": "stretches Re–O symmetrically"}]}}, "structure": {"cell": {"a": 5.714, "c": 6.002}, "sites": [["Zn", "1a", 0, 0, 0], ["Re", "2d", "1/3", "2/3", 0.2905], ["O", "2d", "1/3", "2/3", 0.5757], ["O", "6i", 0.1682, 0.8318, 0.1962]], "relaxed_in": "r²SCAN+rVV10", "starting_structure": "a calculated one from the Materials Project"}, "ground_state": {"method": "r²SCAN+rVV10", "program": "dft", "energy_above_hull_meV_per_atom": 0, "magnetic_order": "none"}, "notes_on_the_results": {"notes": ["No line or strength counts as a value, since the structure is unstable.", "The Born charges, as means over directions and each element's atoms, are 3.22 for Zn, 3.47 for Re and −1.27 for O. A line's dipole needn't follow from the mean Born charges, since their principal values run from −2.85 to −0.52 for O.", "An imaginary frequency means that in r²SCAN+rVV10 the crystal would distort along that vibration. Moving the atoms along the vibration at 35i cm⁻¹ would lower the space group to C2/m, or further, depending on how its components are combined.", "The remaining notes are on the crystal's structure and ground state.", "The crystal's relaxation began in space group P-3 with 11 atoms in the primitive cell, and ended within 0.03 Å of the higher symmetry of space group P-3m1."]}, "run_times": {"this_property": ["r²SCAN+rVV10 finite-difference Γ-point phonons with their ground state (11 atoms, 4×4×4 k-mesh): 26 s on 16 vCPUs (AMD EPYC).", "r²SCAN DFPT permittivity and Born charges with their ground state (11 atoms, 4×4×4 k-mesh, further k-points of its own for the field's response): 9 s on 16 vCPUs (AMD EPYC).", "Together these used 9.3 vCPU-minutes."]}}